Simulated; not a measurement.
{"formula": "Sc2InPuO8", "space_group": "Cmmm", "property": "effective masses", "method": {"name": "r²SCAN without spin–orbit coupling or phonons, as the bare bands' conductivity masses, averaged over each edge's carriers at 300 K", "program": "The DFT code and BoltzTraP2 26.3.1", "known_error": "We have no test on magnets or on bands as narrow as its electrons', whose masses depend strongly on the functional, and whose real carriers often hop as small polarons."}, "notes": ["A carrier's mass is the harmonic mean over directions.", "The distance to the next band is the least at one k-point, among the states within 0.1 eV of the edge.", "The masses are averaged over magnetic domains.", "The moments are held in their order, which a real crystal may have lost at 300 K. Another order, even of nearly the same energy, can halve or double a heavy mass.", "In reality an actinide's 5f bands are much changed by spin–orbit coupling and by correlation, which are left out, so the figures for any edge that is made of them are only a rough guide.", "The remaining notes are on the crystal's structure and ground state.", "A partly filled 5f shell has several states in r²SCAN, and a calculation can end in one that is up to 0.1 eV per atom above the lowest, with another gap and another ranking of the magnetic orders.", "r²SCAN puts the filled 5f levels of plutonium too high and the empty ones too low, so the real gap may be much wider than r²SCAN's, as it was by 1.5 to 2 eV in our tests of three dioxides.", "With spin–orbit coupling a gap in r²SCAN is usually too narrow, so it needn't be nearer the real one than the gap without.", "r²SCAN can choose the wrong magnetic order, or give one to a crystal that really has none."], "caution": "Some of these results are doubtful; see the notes after them.", "values": {"electron_mass_mₑ": 13, "electron_masses_by_direction_mₑ": {"along c": 5.6, "along b": 43, "along a": 45}, "electron_density_of_states_mass_mₑ": 10, "effective_density_of_conduction_states_at_300_K_per_cm3": 8.4e+20, "distance_to_the_next_conduction_band_of_its_spin_eV": 0.05, "hole_mass_mₑ": 2.6, "hole_masses_by_direction_mₑ": {"along c": 1.6, "along a": 2.4, "along b": 8.7}, "hole_density_of_states_mass_mₑ": 3.5, "effective_density_of_valence_states_at_300_K_per_cm3": 1.6e+20, "distance_to_the_next_valence_band_of_its_spin_eV": 0.02}, "structure": {"cell": {"a": 6.702, "b": 6.94, "c": 6.573}, "sites": [["Sc", "4k", 0, 0, 0.2361], ["In", "2b", 0.5, 0, 0], ["Pu", "2c", 0.5, 0, 0.5], ["O", "4g", 0.1932, 0, 0], ["O", "4h", 0.2056, 0, 0.5], ["O", "8n", 0, 0.3047, 0.2723]], "relaxed_in": "r²SCAN", "starting_structure": "a calculated one from the Alexandria database"}, "ground_state": {"method": "r²SCAN", "program": "dft", "energy_above_hull_meV_per_atom": 77, "magnetic_order": "antiferromagnetic"}, "notes_on_the_results": {"notes": ["The gap of these bands, 1.53 eV, is well under HSE06's, 2.58, so their edges may be other states than the real ones, or have other shapes.", "The magnetic cell is twice as large as the crystal's primitive cell. That folds the bands, so the next band can be the same one, brought from another wavevector.", "The remaining notes are on the crystal's structure and ground state.", "The ground state's moments on plutonium are the spins alone, without the orbital moments that spin–orbit coupling brings. The real moments on plutonium, and their order, may be quite different, or they may vanish."]}, "run_times": {"this_property": ["r²SCAN single point with band energies, 6 runs (24 atoms, 128 k-points, spin-polarised): from 22 s (bands at 1 k-point) to 3.0 min (bands at 320 k-points) on 16 vCPUs (Intel Xeon), summing to 9.7 min.", "BoltzTraP2, band interpolation and Boltzmann transport (24 atoms, 22 bands, 568 irreducible k-points): 9 s on 4 vCPUs (Intel Xeon).", "Together these used 2.6 vCPU-hours."]}}